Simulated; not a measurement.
{"formula": "Ga4Se3", "space_group": "Pnnm", "property": "spin–orbit splittings at the band edges", "method": {"name": "r²SCAN with spin–orbit coupling", "program": "dft", "known_error": "In our tests on 11 semiconductors with no atom heavier than tellurium, r²SCAN's split-off energies were typically 5% under the measured ones (in Carrier and Wei, arXiv:cond-mat/0403409), while its gaps are usually too narrow, and its spin splittings have had only one test against measurement (Sakano et al., arXiv:1205.3005)."}, "notes": ["The bands, and so the gap, were made self-consistent with spin–orbit coupling, with no atom moved.", "The crystal has an inversion, which with time reversal keeps every level twofold, so no band's spins are split.", "Coordinates of k are in the reciprocal axes of the conventional cell."], "structure": {"cell": {"a": 11.469, "b": 14.888, "c": 3.829}, "sites": [["Ga", "4g", 0.0429, 0.1982, 0], ["Ga", "4g", 0.1144, 0.4342, 0], ["Ga", "4g", 0.149, 0.056, 0], ["Ga", "4g", 0.1441, 0.7175, 0], ["Se", "4g", 0.3491, 0.4528, 0], ["Se", "4g", 0.3573, 0.1103, 0], ["Se", "4g", 0.3455, 0.7787, 0]], "relaxed_in": "r²SCAN", "starting_structure": "a guess, made by putting other elements into another crystal's structure, and relaxing or resizing it with learned potentials"}, "values": {"r²SCAN_gap_without_the_coupling_eV": 0.95, "r²SCAN_gap_with_the_coupling_eV": 0.94, "valence_top_at": "near k = (0.1, 0, 0)", "conduction_bottom_at": "Γ", "valence_spin_splitting_meV": 0, "valence_spin_splitting_coefficient_α_eV_Å": 0, "conduction_spin_splitting_meV": 0, "conduction_spin_splitting_coefficient_α_eV_Å": 0}, "ground_state": {"method": "r²SCAN", "program": "dft", "energy_above_hull_meV_per_atom": 110, "magnetic_order": "none"}, "notes_on_the_results": {"notes": ["Without the coupling, neither edge is a threefold level that lies clear of the other bands, so no split-off energy is given.", "The remaining notes are on the crystal's structure and ground state.", "At its size, the gap in r²SCAN is typically 20 to 40% too narrow, by our tests, and can be under half the real one."]}, "run_times": {"this_property": ["r²SCAN+SOC single point with band energies (28 atoms, 24 k-points, with a search for the band edges over many further k-points): 92 s on 16 vCPUs (Intel Xeon)."]}}